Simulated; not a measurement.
{"formula": "Al2O3", "space_group": "R-3c", "property": "point defect", "of": {"defect": "interstitial Ru"}, "method": {"name": "r²SCAN supercell at one k-point, searched from several starting structures in PBEsol, corrected for its size, and set against HSE06's band edges, with the energies of the states that are stable or nearly so from a larger supercell of 190 atoms", "program": "VASP 6.6.1, with our DFT code for the band edges and the permittivity, and pydefect 0.10.1 for the correction", "known_error": "Twenty-nine levels of Ti to Cu, nearly all in tetrahedral semiconductors, were 0.2 eV from measured ones on average, but both in gaps of over 3.5 eV were 0.8 too high; formation energies were 0.5 eV off for Schottky and Frenkel pairs, nearly all in halides, and a like calculation of neutral oxygen vacancies was 0.8 eV off; those tests had no larger supercell and no 4d or 5d guest."}, "notes": ["Charges from +4 to −4 were calculated, in a supercell of 80 atoms whose images lie 9.5 Å apart. There, at one mean-value k-point, away from Γ, VASP relaxed 21 defect structures with PBEsol, and then, with r²SCAN, the best at each charge that the defect held. A relaxation stops, often at its first step in the second functional, once it is predicted to gain under 4 meV more in the first or 8 meV in the second, and that gain is counted. One that runs out of steps may have up to 50 meV left. The size correction (after Kumagai and Oba) uses a static permittivity of 9.3 to 11.3 by axis.", "Where Ru has a partly filled d or f shell, its levels are less sure, since r²SCAN misplaces such a shell.", "The remaining notes are on the crystal's structure and ground state.", "The gap in r²SCAN is typically 20 to 30% too narrow, by our tests."], "caution": "Some of these results are doubtful; see the notes after them.", "values": {"host_band_gap_eV": 8.09, "stable_charges": [4, 3, 2, 1, 0, -2], "further_charges_may_be_stable": true, "transition_levels": [{"charges": "+4/+3", "above_valence_band_eV": 0.83, "below_conduction_band_eV": 7.27}, {"charges": "+3/+2", "above_valence_band_eV": 1.87, "below_conduction_band_eV": 6.22}, {"charges": "+2/+1", "above_valence_band_eV": 5.49, "below_conduction_band_eV": 2.61}, {"charges": "+1/0", "above_valence_band_eV": 6.34, "below_conduction_band_eV": 1.76}, {"charges": "0/-2", "above_valence_band_eV": 6.57, "below_conduction_band_eV": 1.52}], "formation_energy_with_fermi_level_at_valence_band_top_eV": {"+4": -2.57, "+3": -1.74, "+2": 0.13, "+1": 5.62, "0": 11.96, "-1": 18.58, "-2": 25.1, "-3": 33.68, "-4": 41.48}, "formation_energy_with_fermi_level_in_mid_gap_eV": 8.23, "growth_for_these_energies": {"favours_the_defect": "most", "chemical_potentials_from_elements_at_0_K_eV": {"Ru": 0.0}, "in_equilibrium_with": ["elemental Ru"]}, "unpaired_electrons": {"+4": 2, "+3": 1, "+2": 0, "+1": 1, "0": 0, "-2": 0}, "capture_of_a_carrier": {"charge_before": 1, "captures": "hole", "zero_phonon_line_eV": 5.49, "relaxation_energy_eV": 1.67, "mean_phonon_energy_meV": 80, "huang_rhys_factor": 21.0, "classical_barrier_to_nonradiative_capture_eV": 2.18, "emission_peak_if_radiative_eV": 3.82, "emission_width_at_300_K_eV": 0.9}}, "structure": {"cell": {"a": 4.759, "c": 12.995}, "sites": [["Al", "12c", 0, 0, 0.1481], ["O", "18e", 0.3064, 0, 0.25]], "relaxed_in": "r²SCAN", "starting_structure": "a measured one from the Crystallography Open Database"}, "ground_state": {"method": "r²SCAN", "program": "our DFT code", "energy_above_hull_meV_per_atom": 0, "magnetic_order": "none"}, "notes_on_the_results": {"notes": ["Aligned by the mean electrostatic potential, HSE06's valence-band top lies 0.89 eV below r²SCAN's, and its conduction-band bottom 0.05 eV above r²SCAN's, whose gap is 7.16 eV with the supercell's settings. Unless it is said below, a deep level stays put while those edges move, so its depth changes by that edge's shift.", "With r²SCAN, VASP also relaxed the states that are stable or nearly so in a larger supercell, of 190 atoms whose images lie 12.7 Å apart, and corrected them likewise. That changed their energies by −0.12 eV at +4, −0.11 eV at +3, −0.07 eV at +2, −0.06 eV at +1, −0.21 eV at 0, −0.25 eV at −1, −0.39 eV at −2, −0.44 eV at −3 and +0.01 eV at −4. The results include those changes, while the structures, the relaxation that follows a capture and any other state's energy are the first cell's. Counting from the valence-band top, the first cell alone gave (+4/+3) at 0.81 eV; (+3/+2) at 1.83 eV; (+2/+1) at 5.48 eV; (+1/0) at 6.48 eV; (0/−1) at 6.66 eV; (−1/−2) at 6.66 eV; (−2/−4) at 7.99 eV. A still larger cell might move (+1/0) by up to as much again, either way.", "The level (0/−2) takes more than one electron at once, but there the charge −1 lies 0.05 eV higher, so near that a negative U isn't shown.", "At a charge of +2, it has 6 O at 2.06 Å and 2 Al at 2.26 Å. At a charge of +1, with one unpaired electron and 79% of the atoms' spin on one Ru, it has 6 O at 2.09 to 2.24 Å and 2 Al at 2.23 Å. At a charge of +3, with one unpaired electron and 81% of the atoms' spin on one Ru, it has 6 O at 1.99 to 2.03 Å and 2 Al at 2.30 Å. At a charge of +4, with two unpaired electrons and 75% of the atoms' spin on one Ru, it has 6 O at 1.96 Å and 2 Al at 2.34 Å. At a charge of 0, it has 5 O at 2.03 to 2.33 Å and 2 Al at 2.17 to 2.30 Å.", "At a charge of −4 it or the atoms near it can rearrange, but the best such structure that was found misses being stable by 0.19 eV where it comes nearest: it has 6 Al at 2.20 to 2.58 Å and 4 O at 2.20 to 2.63 Å, and 2 O atoms have moved 1.1 to 1.3 Å away from it.", "At a charge of +1 the defect can capture a hole from the valence-band top, which frees 5.49 eV. The atoms then move, by 1.4 amu^½ Å in mass-weighted distance, and give 1.67 eV to phonons, so the emission peaks at 3.82 eV. Of that relaxation, 0.48 eV is the correction for the cell's size, mostly for the ions' polarisation beyond it. The motion and its forces are only those within the cell. By the forces that set off that motion, the phonons' mean energy is 80 meV, and so the Huang–Rhys factor is 21. That makes the band 0.86 eV wide at half its height in the cold, and 0.90 eV at 300 K. The two states' parabolas cross 2.2 eV up, which is the classical barrier to capture without light. Any error in HSE06's gap passes into these energies. Stiff modes rule the phonons' mean energy, so the Huang–Rhys factor is a lower bound. This isn't the light of a transition within Ru's own d or f shells, which wasn't calculated. The hole is taken from its band's edge, though by this method it first traps itself in this crystal, by 0.81 eV, which would lower the zero-phonon line by as much. In our tests in GaN, this method's emission peaks were 0.15 to 0.9 eV too low.", "With the Fermi level less than 0.64 eV above the valence-band top its energy is below zero, so it would form until it had pushed the Fermi level back.", "The size correction reaches 4.8 eV in the first supercell, so the energy at a charge of +4, +3 and −4 is less sure. The level (+4/+3) lies inside r²SCAN's own valence band, and would leave the gap if it moved with that edge to HSE06's. By this method, the last hole at a charge of +4 is bound hardly more deeply, if at all, than one that traps itself in the perfect crystal, which gains 0.81 eV with its self-interaction avoided. So it may belong or pass to the host, and that charge may not be stable. Its structure at a charge of −2 isn't described here, and may differ by bonds that are broken or made. No charge more positive than +4 was calculated, though it may reach one, so a level may be missing, and the formation energy too high. Each charge's spin was chosen at a k-point that splits degenerate levels, and in PBEsol unless another came close there, so a higher one may be the true one. Only its likeliest places were calculated, so a lower one may have been missed. Only the nearest neighbours are listed, so longer bonds may be left out. HSE06 often makes so wide a gap too narrow, by a few tenths of an eV or, in the widest, by over 2 eV, so levels may lie further from one edge or both than is given, and one just inside the true gap may be missed. The edges' error also passes into the formation energies of charged states, and of those with a shallow or localised carrier.", "The functionals r²SCAN, HSE06 and DD-RSH-CAM agree that this defect can turn positive (a donor level) or negative (an acceptor level), but not on its charges: in r²SCAN it is stable at a charge of +4, +3, +2, +1, 0 and −2; in HSE06 and DD-RSH-CAM at +4, +3, +2, +1, 0, −2 and −4. A level counts here however deep it is, and needn't dope the crystal. Further charges may be stable in each. Of the levels that can be compared, (+4/+3) differs most: r²SCAN, HSE06 and DD-RSH-CAM put it 10%, 5% and 16% of the way up their gaps, and differ by 11% of the gap. These results aren't independent: each hybrid starts from r²SCAN's structures and spins and tries no other charge, and r²SCAN takes HSE06's band edges.", "Across a series of dopants between the atoms in this crystal, r²SCAN, HSE06 and DD-RSH-CAM agree on the trend of the levels that all three give as values. Among 8 dopants, 30 pairs of those levels have the same charges and lie at least 5% of the gap apart in some functional, and all three put 30 of these pairs in the same order. That leaves out any level that one of them doesn't settle, on which they may agree less. On whether a dopant can turn positive, negative, both or neither anywhere in the gap, they agree for 8 of the 8 whose stable charges all three give."]}, "run_times": {"this_property": ["Our DFT code, r²SCAN single point (10 atoms, 100 k-points): 6 s on 4 vCPUs (Intel Xeon).", "Our DFT code, HSE06 single point with band energies (10 atoms, 4×4×4 k-mesh, bands at 1 k-point): 9 s on 16 vCPUs (AMD EPYC).", "Our DFT code, r²SCAN single point with band energies (10 atoms, 6×6×6 k-mesh, bands at 4 k-points): 5 s on 4 vCPUs (Intel Xeon).", "Our DFT code, r²SCAN DFPT Γ-point phonons, permittivity and Born charges with their ground state (10 atoms, 100 k-points, further k-points of its own for the field's response): 9 s on 16 vCPUs (AMD EPYC).", "pydefect, finite-size charge corrections, 37 runs: 2 to 4 s each on 4 vCPUs (AMD EPYC), summing to 98 s.", "Its runs, timed or not, include those on the perfect crystal, and any on an element, but not those behind its hull of competing phases."]}}